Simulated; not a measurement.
{"formula": "Mg2RhPt5", "space_group": "Pbam", "property": "electric field gradients and quadrupole couplings", "method": {"name": "r²SCAN", "program": "dft", "known_error": "These runs use's own PAW data, which differ from the ground state's."}, "notes": ["The gradients are for atoms at rest. Vzz is the tensor's principal value of largest size. A coupling is the size of eQVzz/h, for the isotope's tabulated quadrupole moment Q (Stone, IAEA, INDC(NDS)-0833, 2021). A site's number counts its element's sites in the structure's order.", "Spin–orbit coupling is left out, which can move the gradients at and beside Pt. In our tests it moved some heavy elements' by next to nothing, and Bi's in Bi₂Se₃ by over half."], "caution": "Some of these results are doubtful; see the notes after them.", "values": {"sites": {"Mg": {"Vzz_1e21_V_per_m2": -0.04, "asymmetry": 0.13, "isotope": "25Mg", "quadrupole_coupling_size_MHz": 0.212, "highest_NQR_line_MHz": 0.063}, "Rh": {"Vzz_1e21_V_per_m2": -2.53, "asymmetry": 0.15}, "Pt1": {"Vzz_1e21_V_per_m2": -9.1, "asymmetry": 0.15, "Vzz_axis": "at 45° to its shortest bond (to Pt)"}, "Pt2": {"Vzz_1e21_V_per_m2": -8.98, "asymmetry": 0.09, "Vzz_axis": "along c"}, "Pt3": {"Vzz_1e21_V_per_m2": -9.24, "asymmetry": 0.18, "Vzz_axis": "at 50° to its shortest bond (to Rh)"}}}, "structure": {"cell": {"a": 5.544, "b": 11.092, "c": 3.906}, "sites": [["Mg", "4g", 0.2504, 0.1256, 0], ["Rh", "2b", 0, 0, 0.5], ["Pt", "2d", 0, 0.5, 0.5], ["Pt", "4g", 0.2481, 0.8776, 0], ["Pt", "4h", -0.0002, 0.7519, 0.5]], "relaxed_in": "r²SCAN", "starting_structure": "a calculated one from the Alexandria database"}, "ground_state": {"method": "r²SCAN", "program": "dft", "energy_above_hull_meV_per_atom": 15, "magnetic_order": "none"}, "notes_on_the_results": {"notes": ["By Löwdin's projections in the DFT code, Pt1's d orbitals hold 9.09 electrons, and dxy + dx²−y² − (dxz + dyz)/2 − dz² is +0.13, with z along the axis of Vzz; Pt2's d orbitals hold 9.08 electrons, and dxy + dx²−y² − (dxz + dyz)/2 − dz² is +0.13, with z along the axis of Vzz; Pt3's d orbitals hold 9.10 electrons, and dxy + dx²−y² − (dxz + dyz)/2 − dz² is +0.13, with z along the axis of Vzz. These counts move charge from anions to cations, so they compare only between sites with like neighbours, and to about 0.03 electron. A positive imbalance makes Vzz more positive, but uneven p orbitals, which aren't counted, often outweigh it.", "The gradient at Pt1, Pt2 and Pt3 is what is left of large parts that cancel.", "At Mg and Rh, a coarser mesh of k-points may change the gradient by up to a quarter, or by 0.04 × 10²¹ V/m² where it is small.", "We haven't compared a gradient at Pt1, Pt2 and Pt3 with measurement, so the known error doesn't cover it."]}, "run_times": {"this_property": ["r²SCAN single point with electric field gradients (16 atoms, 800 k-points): 1.8 min on 4 vCPUs (Intel Xeon).", "r²SCAN single point with electric field gradients on a coarser k-mesh as a check (16 atoms, 378 k-points): 2.0 min on 4 vCPUs (Intel Xeon).", "r²SCAN single point (16 atoms, 378 k-points): 30 s on 16 vCPUs (Intel Xeon).", "Together these used 23 vCPU-minutes."]}}